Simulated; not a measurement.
{"formula": "Mg2ZnIn", "space_group": "P4/mmm", "property": "electric field gradients and quadrupole couplings", "method": {"name": "r²SCAN", "program": "dft", "known_error": "In our tests on 74 crystals, 83 quadrupole couplings of various elements lay typically 10% from the measured ones, and within 25% four times in five, though small ones can be far off."}, "notes": ["The gradients are for atoms at rest. Vzz is the tensor's principal value of largest size. A coupling is the size of eQVzz/h, for the isotope's tabulated quadrupole moment Q (Stone, IAEA, INDC(NDS)-0833, 2021).", "Spin–orbit coupling is left out, which can move the gradients at and beside In. In our tests it moved some heavy elements' by next to nothing, and Bi's in Bi₂Se₃ by over half."], "caution": "Some of these results are doubtful; see the notes after them.", "structure": {"cell": {"a": 3.167, "c": 8.028}, "sites": [["Mg", "2g", 0, 0, 0.2175], ["Zn", "1c", 0.5, 0.5, 0], ["In", "1d", 0.5, 0.5, 0.5]], "relaxed_in": "r²SCAN", "starting_structure": "a calculated one from the Alexandria database"}, "values": {"sites": {"Mg": {"Vzz_1e21_V_per_m2": 0.39, "asymmetry": 0.0, "isotope": "25Mg", "quadrupole_coupling_size_MHz": 1.88, "highest_NQR_line_MHz": 0.564}, "Zn": {"Vzz_1e21_V_per_m2": 0.12, "asymmetry": 0.0, "isotope": "67Zn", "quadrupole_coupling_size_MHz": 0.355, "highest_NQR_line_MHz": 0.106}, "In": {"Vzz_1e21_V_per_m2": -0.77, "asymmetry": 0.0, "Vzz_axis": "along c", "isotope": "115In", "quadrupole_coupling_size_MHz": 14.5, "highest_NQR_line_MHz": 2.41}}}, "ground_state": {"method": "r²SCAN", "program": "dft", "energy_above_hull_meV_per_atom": 55, "magnetic_order": "none"}, "notes_on_the_results": {"notes": ["At In, a coarser mesh of k-points changes the gradient by 7%.", "By Löwdin's projections, In's p orbital along the axis of Vzz holds 1.18 electrons, and the two across it 0.83 each on average. These counts move charge from anions to cations, so they compare only between sites with like neighbours, and to about 0.03 electron. In our tests such counts followed large changes of a gradient, but not always those of about 10%.", "At Mg and Zn, a coarser mesh of k-points may change the gradient by up to a quarter, or by 0.04 × 10²¹ V/m² where it is small."]}, "run_times": {"this_property": ["r²SCAN single point with electric field gradients (4 atoms, 12,500 k-points): 14 s on 16 vCPUs (AMD EPYC).", "r²SCAN single point with electric field gradients (4 atoms, 4,536 k-points): 20 s on 4 vCPUs (AMD EPYC).", "r²SCAN single point (4 atoms, 2,700 k-points): 18 s on 4 vCPUs (AMD EPYC).", "Together these used 6.3 vCPU-minutes."]}}